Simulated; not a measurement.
{"formula": "ZnMnIrO6", "space_group": "P-31c", "property": "lattice thermal conductivity", "of": {"temperature_K": 300}, "method": {"name": "the phonons' Boltzmann equation with three-phonon, four-phonon and isotope scattering but none by spins, and wave-like tunnelling between branches, on forces from r²SCAN+U", "program": "The DFT code, phono3py 4.13 and FourPhonon 1.3, with our own scripts for the force constants", "known_error": "In our test of r²SCAN near 300 K on 44 crystals that are bonded in three dimensions, it lay typically 13% above single crystals' measured values and 50% above polycrystals', and one in ten was off by a factor of 2. None of those was a metal or a magnet, or held hydrogen."}, "notes": ["The crystal is taken as perfectly ordered, and any mixing of its elements on one kind of site, as in a solid solution, would usually lower the conductivity, and greatly if their masses differ widely.", "The conductivity is a mean over directions, for the perfect lattice as it is at 0 K, whether or not that survives to this temperature.", "The force constants were fitted to the forces in 40 randomly displaced supercells, with Born charges found by perturbation theory with PBEsol+U, on the crystal as relaxed in that, with a U of 2.5 eV on Ir and 3.9 eV on Mn.", "The strongest bonds set the cubic forces' share, which says little of a loosely held atom.", "The carriers' medians are weighted by the heat that each mode carries, and that of the free path needn't be the product of the other two. These medians follow whichever modes still carry the heat, so more scattering can raise them.", "The carriers' speed along a direction is only its part that way, and the figures that name no direction are of the mean.", "Branches are counted from the lowest at each wavevector.", "The phonons' mesh has 405 wavevectors, and a listed mode's share of the heat is that of all its equivalent wavevectors together. The modes nearest Γ also stand for the longer waves that the mesh misses, so their shares, and those of the lowest frequencies, depend on the mesh.", "Tunnelling between branches is in the conductivity, and is left out of the shares of the heat and of the medians.", "The heat capacity and the diffusivity too are the vibrations' alone.", "Wavevectors q are in the reciprocal axes of the conventional cell.", "The values leave out spin–orbit coupling.", "The remaining notes are on the crystal's structure and ground state.", "r²SCAN+U can choose the wrong magnetic order, or give one to a crystal that really has none."], "caution": "The crystal's structure or ground state is in some doubt; see the notes after the results.", "structure": {"cell": {"a": 4.955, "c": 8.821}, "sites": [["Zn", "2b", 0, 0, 0], ["Mn", "2c", "1/3", "2/3", 0.25], ["Ir", "2d", "2/3", "1/3", 0.25], ["O", "12i", 0.0053, 0.3554, 0.1331]], "relaxed_in": "r²SCAN+U (U = 1.7 eV on Mn)", "starting_structure": "a calculated one from the Alexandria database"}, "values": {"conductivity_W_per_m_K": 8.7, "conductivity_by_axis_W_per_m_K": {"a": 10, "b": 10, "c": 5.0}, "isotopically_pure_conductivity_W_per_m_K": 8.7, "conductivity_in_100_nm_grains_W_per_m_K": 5.2, "conductivity_by_axis_within_one_100_nm_grain_W_per_m_K": {"a": 6.1, "b": 6.1, "c": 3.5}, "frequency_below_which_heat_is_carried_in_100_nm_grains_cm-1": {"50%": 85, "90%": 261}, "percent_of_heat_by_the_lowest_three_branches_in_100_nm_grains": 58, "lattice_thermal_diffusivity_mm2_per_s": 3.0, "isochoric_heat_capacity_MJ_per_m3_K": 2.91, "heat_carriers": {"median_free_path_nm": 57, "median_speed_km_per_s": 3.0, "median_lifetime_ps": 15, "percent_of_heat_capacity_that_carries_half_the_heat": 0.84}, "heat_carriers_along_the_best_direction": {"median_speed_km_per_s": 2.7, "median_lifetime_ps": 15, "percent_of_heat_capacity_that_carries_half_the_heat": 0.38}, "heat_carriers_along_the_worst_direction": {"median_speed_km_per_s": 1.9, "median_lifetime_ps": 13, "percent_of_heat_capacity_that_carries_half_the_heat": 0.57}, "frequency_below_which_heat_is_carried_cm-1": {"50%": 65, "90%": 132}, "percent_of_heat_by_frequency_cm-1": {"0 to 50": 24, "50 to 100": 55, "100 to 150": 13, "150 to 200": 2, "200 to 250": 0, "250 to 300": 2, "over 300": 5}, "percent_of_heat_by_branch": {"1": 13, "2": 35, "3": 22, "4": 8, "5": 9, "6": 3, "7 to 54": 9}, "modes_that_carry_the_most_heat": [{"branch": 2, "at": "q = (1/9, 0, 0)", "equivalent_wavevectors": 6, "frequency_cm-1": 32, "speed_km_per_s": 3.5, "lifetime_ps": 150, "percent_of_heat": 13.7}, {"branch": 3, "at": "q = (1/9, 0, 0)", "equivalent_wavevectors": 6, "frequency_cm-1": 56, "speed_km_per_s": 6.3, "lifetime_ps": 27, "percent_of_heat": 7.8}, {"branch": 3, "at": "q = (1/9, 0, 1/5)", "equivalent_wavevectors": 12, "frequency_cm-1": 65, "speed_km_per_s": 5.7, "lifetime_ps": 15, "percent_of_heat": 5.8}, {"branch": 1, "at": "q = (1/9, 0, 1/5)", "equivalent_wavevectors": 12, "frequency_cm-1": 35, "speed_km_per_s": 3.0, "lifetime_ps": 33, "percent_of_heat": 3.6}, {"branch": 2, "at": "q = (1/9, 0, 1/5)", "equivalent_wavevectors": 12, "frequency_cm-1": 37, "speed_km_per_s": 3.3, "lifetime_ps": 20, "percent_of_heat": 2.5}, {"branch": 2, "at": "q = (2/9, −1/9, 1/5)", "equivalent_wavevectors": 6, "frequency_cm-1": 58, "speed_km_per_s": 3.2, "lifetime_ps": 50, "percent_of_heat": 2.5}, {"branch": 2, "at": "q = (1/9, 0, 2/5)", "equivalent_wavevectors": 12, "frequency_cm-1": 52, "speed_km_per_s": 2.7, "lifetime_ps": 26, "percent_of_heat": 1.9}, {"branch": 5, "at": "q = (1/9, 0, 2/5)", "equivalent_wavevectors": 12, "frequency_cm-1": 85, "speed_km_per_s": 4.2, "lifetime_ps": 11, "percent_of_heat": 1.9}], "heat_capacity_weighted_anharmonic_linewidth_percent_of_frequency": 1.5, "cubic_forces_at_classical_thermal_displacements_percent_of_harmonic": 13, "four_phonon_percent_of_heat_carrying_phonons_scattering": 8, "tunnelling_percent_of_conductivity": 3}, "ground_state": {"method": "r²SCAN+U", "program": "dft", "energy_above_hull_meV_per_atom": 63, "magnetic_order": "antiferromagnetic", "kind_of_order_is_decided_in_this_method": false}, "notes_on_the_results": {"notes": ["The forces are those of the antiferromagnetic state that was calculated, at 0 K. Its spins then have less symmetry than the crystal, so the fit averages the force constants over their domains, and misses the harmonic forces by 4.1%. Heat that the spins carry is left out, and so is their scattering of phonons. That scattering would lower the lattice's part, above all where the spins are disordered. In our test at 300 K, MnF₂, MnO and MnTe, and NiO and Fe₂O₃ with a U, came out at 0.7 to 1.4 times their measured conductivities, but Cr₂O₃ at 3.4 times.", "The conductivity would be 9% higher without four-phonon scattering, and unchanged in the relaxation-time approximation.", "Our own correction for the longest sound waves, which phono3py's mesh samples poorly, gives 15% of the conductivity.", "The grains' walls are taken to scatter every phonon. The conductivity in grains includes 0.27 W/(m K) of tunnelling, which was calculated again with the walls' scattering added to the modes' widths. The values by axis within one grain include tunnelling.", "Tunnelling isn't calculated again for the mean values without four-phonon scattering and with one isotope of each element, but is held at 0.27 W/(m K).", "By the fitted force constants, the lowest optical mode at Γ is 76 cm⁻¹, moving the atoms mostly perpendicular to c, with 59% of its kinetic energy on Ir, 24% on O and 17% on Mn; and the lowest mode of the waves that double the cell, at A, is 50 cm⁻¹, moving the atoms mostly perpendicular to c, with 50% of its kinetic energy on Ir, 23% on O, 14% on Mn and 13% on Zn. A mode can be low because its atoms are heavy, so these shares needn't show which atom is held most loosely.", "A separate calculation of its harmonic spectrum, by frozen waves, found no imaginary mode at its own wavevectors.", "The remaining notes are on the crystal's structure and ground state.", "The magnetic order is undecided, since the states that were compared may fill their orbitals differently.", "The crystal has moments on Ir, which has no U, and in our tests on such compounds the gap in r²SCAN+U was typically a third of HSE06's.", "The ground state leaves out spin–orbit coupling, which is strong on Ir, and can change or remove the moments, and with them the order and any gap.", "A further run with spin–orbit coupling ended with markedly other moments than the ground state's, which may or may not be the coupling's doing."]}, "run_times": {"this_property": ["Drawing of randomly displaced supercells: 4 s on 4 vCPUs (AMD EPYC).", "r²SCAN+U single point, 44 runs (spin-polarised): from 56 s (144 atoms, 4 k-points) to 5.7 min (180 atoms, 2×2×2 k-mesh) on 16 vCPUs (Intel Xeon), summing to 94 min.", "PBEsol+U single point, 6 runs (36 atoms, 24 k-points, spin-polarised): 37 to 69 s each on 4 vCPUs (Intel Xeon), summing to 5.7 min.", "PBEsol+U single point, 2 runs (36 atoms, spin-polarised): 27 s (108 k-points) and 39 s (128 k-points) on 16 vCPUs (Intel Xeon).", "PBEsol+U search for the lowest filling of the orbitals (36 atoms, 12 k-points, spin-polarised, light settings): 34 s on 4 vCPUs (Intel Xeon).", "PBEsol+U relaxation (36 atoms, 54 k-points, spin-polarised, 6 steps): 37 s on 16 vCPUs (Intel Xeon).", "PBEsol+U single point with band energies, 3 runs (36 atoms, 108 k-points, spin-polarised): from 33 s (bands at 20 k-points) to 3.4 min (bands at 131 k-points) on 16 vCPUs (Intel Xeon), summing to 5.1 min.", "PBEsol+U DFPT permittivity and Born charges with their ground state (36 atoms, 108 k-points, further k-points of its own for the field's response, spin-polarised): 6.2 min on 16 vCPUs (Intel Xeon).", "phono3py and FourPhonon, phonon Boltzmann transport with three-phonon scattering and randomly sampled four-phonon processes, after a fit of force constants to given forces (18 atoms, 405 three-phonon q-points): 3.6 min on 16 vCPUs (AMD EPYC).", "Together these used 30 vCPU-hours."]}}